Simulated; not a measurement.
{"formula": "Ti3Co5B2", "space_group": "P4/mbm", "property": "surface energy and work function", "of": {"face": "(1 0 0)", "terminations": ["B, with Co at 0.46 Å beneath it as cut", "Ti, with Co at 0.39 Å, Co at 0.90 Å, Ti at 1.29 Å, B at 1.75 Å, Co at 2.19 Å, TiCo at 2.79 Å and Co at 3.40 Å beneath it as cut"]}, "method": {"name": "r²SCAN on a slab", "program": "dft"}, "notes": ["The cut breaks 31.7 Ti–Co (2.47 to 2.71 Å), 11.9 Co–Co (2.47 to 2.75 Å), 11.9 Ti–B (2.49 to 2.56 Å), 7.9 Co–B (2.05 Å) and 7.9 Ti–Ti (3.14 to 3.20 Å) bonds per nm², for the two new faces together.", "The slab's two sides differ, so its energy and stress are their means, and any pair of numbers is in the order of the terminations.", "The slab is bare and stoichiometric. A learned potential (PET-OMat) chose its cut and starting positions, from which r²SCAN relaxed it, with its middle held.", "The remaining notes are on the crystal's structure and ground state.", "r²SCAN puts the magnetic metals Cr, Fe and Co too low in energy beside many of their compounds, so one that has been made can seem unstable, most of all where that element is among its competing phases.", "r²SCAN can give a metal moments that are too large, or that the real one lacks, and can choose the wrong order."], "caution": "Some of these results are doubtful; see the notes after them.", "values": {"mean_surface_energy_J_per_m2": null, "work_function_eV": null}, "structure": {"cell": {"a": 8.576, "c": 2.943}, "sites": [["Ti", "2a", 0, 0, 0], ["Ti", "4g", 0.1749, 0.6749, 0], ["Co", "2c", 0, 0.5, 0.5], ["Co", "8j", 0.0692, 0.2201, 0.5], ["B", "4g", 0.3784, 0.8784, 0]], "relaxed_in": "r²SCAN", "starting_structure": "a measured one from the Crystallography Open Database", "slab": {"atoms": 80, "thickness_A": 17.1, "surface_cell": {"a": 2.94, "b": 17.15, "gamma": 90.0}}}, "ground_state": {"method": "r²SCAN", "program": "dft", "energy_above_hull_meV_per_atom": 15, "magnetic_order": "antiferromagnetic"}, "notes_on_the_results": {"notes": ["The slab, or the cell that it's set against, may not have kept the crystal's state of spins and orbitals. So its figures are unreliable, and none is given as a value.", "The remaining notes are on the crystal's structure and ground state.", "In its magnetic order, a distortion strains the crystal by up to 1.0% and shifts atoms by up to 0.02 Å, which is averaged out in the structure that is given."], "on_the_method": {"known_error": "None applies, since it gives no value."}}, "run_times": {"this_property": ["The learned potential PET-OMat, first guess at the structure, which DFT may not use (40 atoms): 9 s on 4 vCPUs (AMD EPYC).", "The learned potential PET-OMat, screening and relaxations of candidate slabs, 3 runs (at most 96 atoms): from 95 s (1 face) to 4.0 min (3 faces) on 16 vCPUs (AMD EPYC), summing to 7.7 min.", "r²SCAN relaxation in a fixed cell, 6 runs (spin-polarised, cell with vacuum): from 2.5 min (40 atoms, 39 k-points, 5 steps) to 20 min (80 atoms, 26 k-points, 10 steps) on 16 vCPUs (AMD EPYC), summing to 70 min.", "r²SCAN single point, 9 runs (spin-polarised): from 2.2 min (40 atoms, 95 k-points, cell with vacuum) to 16 min (80 atoms, 57 k-points, cell with vacuum) on 16 vCPUs (AMD EPYC), summing to 70 min.", "Together these used 39 vCPU-hours.", "These runs were for 6 cuts of its faces together."]}}